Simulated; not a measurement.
{"formula": "Sr2CuO2Br2", "space_group": "I4/mmm", "property": "one free layer's structure and bands, and the energy to peel it off the crystal", "method": {"name": "r²SCAN+rVV10, with HSE06 for the gap that is marked so", "program": "dft", "known_error": "Layers with moments or a Hubbard U are all but untested against measurement, and in our tests of r²SCAN+rVV10 on others its exfoliation energies lay within the wide scatter of measurements for three crystals and 35% under the one measurement for a fourth, the gaps of 11 monolayers were on average a fifth narrower than tunnelling spectra give on a substrate (which itself narrows them), and the ionisation energies of three dichalcogenides were within 0.15 eV of the usual values on a substrate, so that with the narrow gaps their affinities came out 0.4 to 0.6 eV too large, while wide-gap BN's ionisation energy was 1.5 eV too small. Those tests were all without HSE06."}, "notes": ["The gap is called direct or indirect in the zone of the layer's magnetic cell.", "The layer's values leave out spin–orbit coupling.", "The free layer keeps the order of spins that it has within the crystal, and no other was tried.", "The shortest contact between the crystal's layers is Br–Br.", "The layer was relaxed with about 14 Å of vacuum between its images, keeping its symmetry, and wasn't tested for distortions or unstable vibrations. Its cell is converged to about 0.3% by its stress, with any steps made between relaxations in fixed cells.", "The space group and the ground state are the bulk crystal's, as are the sizes of the errors in the later notes, though their warnings about the method hold for the layer too.", "The remaining notes are on the crystal's structure and ground state.", "Without a U, the gap in r²SCAN+rVV10 of a compound with moments on an open d shell can be several times too narrow.", "r²SCAN+rVV10 can choose the wrong magnetic order, or give one to a crystal that really has none."], "caution": "Some of these results are doubtful; see the notes after them.", "structure": {"free_layer": {"layer_group_in_its_standard_setting": "p4/mmm", "cell": {"a": 5.578, "b": 5.578, "gamma": 90.0}, "columns": ["element", "x", "y", "height_Å", "moment_within_its_sphere_μB"], "atoms": [["Sr", 0.0, 0.0, -1.672, 0.0], ["Sr", 0.5, 0.5, -1.672, 0.0], ["Sr", 0.0, 0.0, 1.672, 0.0], ["Sr", 0.5, 0.5, 1.672, 0.0], ["Cu", 0.0, 0.5, 0.0, -0.5], ["Cu", 0.5, 0.0, 0.0, 0.5], ["O", 0.25, 0.25, 0.0, 0.0], ["O", 0.25, 0.75, 0.0, 0.0], ["O", 0.75, 0.25, 0.0, 0.0], ["O", 0.75, 0.75, 0.0, 0.0], ["Br", 0.0, 0.5, -3.128, 0.01], ["Br", 0.5, 0.0, -3.128, -0.01], ["Br", 0.0, 0.5, 3.128, 0.01], ["Br", 0.5, 0.0, 3.128, -0.01]], "relaxed_in": "r²SCAN+rVV10"}, "bulk_crystal": {"cell": {"a": 3.97, "c": 17.243}, "sites": [["Sr", "4e", 0, 0, 0.4033], ["Cu", "2a", 0, 0, 0], ["O", "4c", 0, 0.5, 0], ["Br", "4e", 0, 0, 0.1776]], "relaxed_in": "r²SCAN+rVV10", "starting_structure": "a calculated one from the Materials Project"}}, "values": {"exfoliation_energy_meV_per_Å2": 19.6, "exfoliation_energy_meV_per_atom": 44, "layer_band_gap_eV": 0.56, "layer_gap_is_direct": false, "layer_least_direct_gap_eV": 1.23, "layer_valence_top_at": "X", "layer_conduction_bottom_at": "M", "layer_band_gap_hse06_eV": 2.71, "layer_ionisation_energy_eV": 6.01, "layer_electron_affinity_eV": 5.45, "layer_magnetic_order": "antiferromagnetic", "layer_thickness_between_outermost_nuclei_Å": 6.26, "layer_strain_when_freed_percent": -0.7, "layer_spacing_in_the_crystal_Å": 8.62, "shortest_contact_between_layers_Å": 3.76}, "ground_state": {"method": "r²SCAN+rVV10", "program": "dft", "energy_above_hull_meV_per_atom": 0, "magnetic_order": "antiferromagnetic"}, "notes_on_the_results": {"notes": ["Where the edges lie is less sure than the gap, since other valleys may come close.", "In HSE06, by the DFT code, at the same positions and without spin–orbit coupling, the layer's gap is 2.71 eV. The crystal's gap in HSE06 is 2.69 eV.", "The cell given is the layer's magnetic one, with 2 times the area of its chemical cell."]}, "run_times": {"this_property": ["r²SCAN+rVV10 single point, 2 runs (14 atoms, 180 k-points, spin-polarised): 15 to 28 s each on 16 vCPUs (AMD EPYC).", "r²SCAN+rVV10 single point, 2 runs (14 atoms, 36 k-points, spin-polarised, cell with vacuum): 33 to 36 s each on 4 vCPUs (AMD EPYC).", "r²SCAN+rVV10 relaxation in a fixed cell, 3 runs (14 atoms, 36 k-points, spin-polarised, cell with vacuum): from 10 s (3 steps) to 16 s (4 steps) on 16 vCPUs (AMD EPYC), summing to 41 s.", "r²SCAN+rVV10 single point with band energies, 3 runs (14 atoms, 36 k-points, spin-polarised, cell with vacuum): from 13 s (bands at 10 k-points) to 28 s (bands at 42 k-points) on 16 vCPUs (AMD EPYC), summing to 58 s.", "HSE06 single point with band energies, 2 runs (14 atoms, spin-polarised): 29 s (24 k-points, bands at 5 k-points) and 52 s (16 k-points, bands at 3 k-points, cell with vacuum) on 16 vCPUs (AMD EPYC).", "Together these used 64 vCPU-minutes."]}}